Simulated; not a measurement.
{"formula": "CuAlS2", "space_group": "P-4m2", "property": "Seebeck coefficient against doping and temperature", "of": {"carriers": "electrons"}, "method": {"name": "Boltzmann equation at a constant relaxation time, on HSE06's bands with spin–orbit coupling, as our own script fitted them to its levels and r²SCAN's", "program": "The DFT code and BoltzTraP2 26.3.1", "known_error": "In our only tests with gaps over 1 eV in r²SCAN, on three oxides and TiCoSb, whose gaps reach 2.2 eV, it fell short of all 14 measured coefficients, typically by a third."}, "notes": ["BoltzTraP2 interpolated the bands from 205 k-points that symmetry leaves distinct, and misses further points near the edges by about 1 meV.", "Each mass is that of one parabolic band with as many electrons and the same conductivity or Seebeck coefficient.", "The values without an axis are for grains of all orientations side by side.", "While one sign of carrier conducts, the coefficient depends on how the relaxation time changes with energy, and not on its length. The second set of values has scattering in proportion to the density of states, which in doped crystals missed measurements by more, nearly always falling short, and sometimes had the wrong sign.", "Doping only moves the Fermi level in the static crystal's bands, which is crude at 10²¹ per cm³. Phonon drag and polarons are left out, and whether the crystal can be so doped or so heated isn't calculated.", "The remaining notes are on the crystal's structure and ground state.", "r²SCAN puts Cu's and Ag's filled d levels too high, so such a compound's gap is typically 0.6 to 1.1 eV too narrow, and can close."], "caution": "Some of these results are doubtful; see the notes after them.", "values": {"net_doping_per_cm3": [1e+18, 1e+19, 1e+20, 1e+21], "seebeck_coefficient_microvolt_per_K": {"300 K": [-322, -144, -70, null], "600 K": [-438, -252, -134, -77], "900 K": [-538, -348, -198, -114]}, "seebeck_coefficient_with_scattering_by_density_of_states_microvolt_per_K": {"300 K": [-269, -100, 16, null], "600 K": [-355, -165, -18, -11], "900 K": [-417, -223, -60, -18]}, "seebeck_coefficient_by_axis_microvolt_per_K": {"a": {"300 K": [-321, -143, -65, null], "600 K": [-434, -247, -129, -83], "900 K": [-534, -344, -197, -122]}, "c": {"300 K": [-323, -145, -82, null], "600 K": [-447, -262, -146, -63], "900 K": [-548, -357, -202, -95]}}, "conductivity_over_relaxation_time_1e18_per_ohm_m_s": {"300 K": [0.11, 1.0, 8.2, null], "600 K": [0.095, 0.93, 7.7, 53], "900 K": [0.082, 0.8, 7.0, 53]}, "conductivity_over_relaxation_time_by_axis_1e18_per_ohm_m_s": {"a": {"300 K": [0.12, 1.1, 8.5, null], "600 K": [0.1, 1.0, 7.9, 56], "900 K": [0.086, 0.85, 7.3, 56]}, "c": {"300 K": [0.085, 0.83, 7.4, null], "600 K": [0.079, 0.78, 7.1, 49], "900 K": [0.072, 0.71, 6.6, 47]}}, "fermi_level_above_the_conduction_band_bottom_eV": {"300 K": [-0.03, 0.05, 0.23, null], "600 K": [-0.12, 0.01, 0.2, 0.49], "900 K": [-0.25, -0.07, 0.15, 0.47]}, "conductivity_mass_in_electron_masses": {"300 K": [0.27, 0.28, 0.34, null], "600 K": [0.3, 0.3, 0.37, 0.53], "900 K": [0.35, 0.35, 0.4, 0.53]}, "seebeck_mass_in_electron_masses": {"300 K": [0.26, 0.27, 0.52, null], "600 K": [0.32, 0.34, 0.56, 1.3], "900 K": [0.47, 0.5, 0.68, 1.4]}, "highest_power_factor_over_relaxation_time_1e10_W_per_m_K2_s": {"300 K": 7.8, "600 K": 32, "900 K": 68}, "doping_at_that_power_factor_per_cm3": {"300 K": 1e+21, "600 K": 1e+21, "900 K": 1e+21}, "seebeck_coefficient_at_that_power_factor_microvolt_per_K": {"300 K": -39, "600 K": -77, "900 K": -114}, "with_a_coefficient_of_at_least_100_microvolt_per_K": {"highest_power_factor_over_relaxation_time_1e10_W_per_m_K2_s": {"300 K": 2.1, "600 K": 20}, "doping_at_that_power_factor_per_cm3": {"300 K": 2e+19, "600 K": 3e+20}, "seebeck_coefficient_at_that_power_factor_microvolt_per_K": {"300 K": -116, "600 K": -101}}, "gap_of_these_bands_eV": 2.75}, "structure": {"cell": {"a": 3.709, "c": 5.326}, "sites": [["Cu", "1a", 0, 0, 0], ["Al", "1c", 0.5, 0.5, 0.5], ["S", "2g", 0, 0.5, 0.2529]], "relaxed_in": "r²SCAN", "starting_structure": "a calculated one from the Open Quantum Materials Database"}, "ground_state": {"method": "r²SCAN", "program": "dft", "energy_above_hull_meV_per_atom": 13, "magnetic_order": "none"}, "notes_on_the_results": {"notes": ["The bands are r²SCAN's, corrected by a fit to HSE06's own levels at 63 k-points. Near the edges the fit misses a point that is left out of it by about 2 meV, on average.", "The bands have a gap of 2.75 eV, against a gap of 1.93 eV in r²SCAN with spin–orbit coupling.", "Within 0.3 eV of their bottom, the conduction bands have minima at Γ (one valley) and at M (one valley, shared by 2 bands, 0.20 eV higher). Valleys with a barrier of under 15 meV between them count as one.", "A null Seebeck coefficient at one doping is where the Fermi level would lie over 0.5 eV beyond the gap, which wasn't calculated.", "The highest power factor is sought among the dopings of 10¹⁷ to 10²¹ per cm³ that give the coefficient the carriers' own sign, and leave the Fermi level within 0.5 eV of the gap. At 300, 600 and 900 K it is still rising at one of those limits. At 300 and 600 K its coefficient is under 100 μV/K in size, so the carriers' own conduction of heat would leave a poor thermoelectric.", "The remaining notes are on the crystal's structure and ground state.", "The crystal lies 13 meV per atom above another structure of this formula, a measured one (COD 9009930) in space group I-42d."]}, "run_times": {"this_property": ["r²SCAN+SOC single point with band energies, 6 runs (4 atoms, 108 k-points): from 7 s (bands at 20 k-points) to 27 s (bands at 119 k-points) on 4 vCPUs (AMD EPYC), summing to 74 s.", "Gaussian-process model of a hybrid's correction to the bands, 3 runs: 1 to 2 s each on 4 vCPUs (AMD EPYC), summing to 4 s.", "HSE06+SOC single point with band energies, 2 runs (4 atoms, 64 k-points, light settings): 19 s (bands at 20 k-points) and 26 s (bands at 28 k-points) on 16 vCPUs (AMD EPYC).", "BoltzTraP2, band interpolation and Boltzmann transport (4 atoms, 10 bands, 205 irreducible k-points): 12 s on 4 vCPUs (AMD EPYC).", "BoltzTraP2, band interpolation and search for valleys (4 atoms, 10 bands, 205 irreducible k-points): 5 s on 4 vCPUs (AMD EPYC).", "Together these used 18 vCPU-minutes."]}}